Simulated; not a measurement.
{"material": "amorphous SiO₂/largely crystalline HfO₂ with an oxide layer of Ba, at 10.9×10¹⁴ cations/cm²", "family": "thinner and thicker dipole layers between amorphous silica and largely crystalline hafnia", "design": {"dopant": "Ba", "codopant": null, "share": 50, "cations": 12}, "added_cations_1e14_per_cm2": {"Ba": 10.88}, "method": "Learned potentials made this structure. NEP89 quenched the two films, and PET-MAD relaxed them, and then, with every mass set to 25 u, melted the middle of the stack at 5000 K, held it at 3200 K for 4.5 ps, cooled it to 1400 K in 9 ps and then to 100 K, and relaxed it. r²SCAN at 500 eV (PAW, Γ point, dipole correction) then relaxed it for up to 12 steps, towards 0.12 eV/Å. Atoms tagged 0 stayed where the potentials put them, and those tagged 2 moved as one body. The undoped stacks' and crystalline oxides' values were calculated beforehand in the DFT code, with the same PAW files. A threshold shift is the vacuum step of a blank, which is the same stack with a layer of HfO₂, less this stack's. The blank's layer has as many cations as this one. What HSE06 adds to the blank is taken from a blank with eight. No cell was tested for whether bonds still join the silica to the hafnia.", "check_against_measurements": "At this dose the method failed its check. With La, Al and Y, mean shifts from the blank were 0.37 V off, where predicting no shift gives 0.29, though the three came out in the measured order. From the stack with no layer, which wasn't the check's zero, they were 0.20 V off. The measured values were interpolated or scaled from other doses, and the other elements and quantities are unchecked at this one. No measured shift was compared for Ba.", "limits": "There is no silicon channel, gate metal or fixed charge, and the layer was put at the interface by hand. The potentials have no explicit long-range electrostatics. PET-MAD's energies favour large dipoles more than r²SCAN's do, so it probably exaggerates differences between layers. The slab's free faces can set its gap. The melt's height is fixed by an assumed volume for each oxide, which the added thickness mostly repeats.", "note": "This is one small glass. Its step scatters from glass to glass by 0.6 to 1.2 V, depending on the layer, so only the mean of many is a prediction. A state's shares are as the DFT code divides it among the atoms, and another division would give other shares.", "zero_of_the_shifts": "The blank only adds HfO₂ to HfO₂, which should shift nothing, yet its vacuum step lies 0.41 ± 0.05 V from that of the stack with no layer, for an unknown cause. So the zero of these shifts is unsure by about that much, and those from the blank were mostly more negative than the measured ones.", "threshold_shift_of_all_cells_V": {"mean": -1.905, "standard_error": 0.092, "cells": 128, "mean_from_the_stack_with_no_layer": -1.495}, "r2SCAN": {"vacuum_step_hafnia_less_silica_eV": 0.481, "slab_gap_eV": 3.258, "highest_filled_state_shares": {"O": 0.83, "Si": 0.0, "Hf": 0.0, "Ba": 0.16}, "lowest_empty_state_shares": {"O": 0.67, "Si": 0.19, "Hf": 0.0, "Ba": 0.13}, "threshold_shift_V": -2.275, "largest_force_left_eV_per_angstrom": 0.091, "dopants": {"Ba": {"effective_coordination_number": 5.01, "oxygen_bond_angstrom": 2.668, "share_of_its_oxygens_on_Si": 0.6, "share_of_its_oxygens_on_Hf": 0.43}}, "Si_O_Si_bridges": 40, "oxygens_on_one_Si": 16, "O_O_bonds": 0}, "structure_from_the_learned_potentials": {"cell_angstrom": [10.5, 10.5, 32.0], "elements": "O O O O O O O O O O Si O O Si O Si O Si Si Si O O Si O Si Si O O O O O O O O O Si Si Si Si O O O O Si Si Si Si O O O O O O Si O Si Si Si O Si Si O O O Si O O O O O O O O O Hf O O Hf O O O O Hf Hf O Hf Hf O O O O O O O Hf Hf Hf O O O Hf O O O O Hf O O O O O Hf Hf O O O O Hf O O O Hf Hf O O Hf Hf O O O Hf O Hf O O Hf Hf O Hf O Hf O O O O O O Ba Ba Ba O Ba Ba Ba Ba Ba O O Ba O Ba O O O Ba O O Ba", "tags": "111111010110011001101100110001111110100000001100101011010100010101000000212212122222111121121111122112211112221212222211212122112222211111212211111111111111111111111111", "positions_angstrom": [[5.505, 9.343, 13.158], [9.75, 8.232, 13.048], [1.493, 10.484, 10.451], [5.884, 1.578, 13.161], [9.776, 3.869, 10.58], [2.426, 6.446, 12.946], [4.453, 9.65, 7.112], [0.193, 2.105, 15.056], [8.537, 1.467, 6.664], [9.321, 5.626, 13.9], [5.792, 7.733, 12.866], [7.376, 3.233, 5.351], [0.946, 4.693, 7.353], [2.968, 2.88, 17.538], [5.876, 0.11, 10.957], [6.876, 3.673, 9.274], [5.668, 2.308, 6.876], [6.283, 0.173, 12.584], [0.89, 3.51, 10.687], [7.638, 4.477, 6.392], [7.426, 4.744, 10.348], [6.98, 2.129, 9.771], [7.037, 1.801, 6.136], [3.736, 7.984, 9.171], [5.694, 1.116, 17.755], [0.031, 10.347, 9.883], [4.227, 7.091, 6.765], [0.634, 2.072, 6.944], [2.06, 8.692, 7.246], [6.513, 1.211, 19.195], [5.018, 6.962, 14.011], [5.577, 7.598, 11.225], [3.654, 3.971, 12.613], [0.914, 2.492, 11.883], [3.815, 5.885, 10.68], [10.15, 5.696, 7.376], [9.336, 9.77, 12.645], [1.544, 3.213, 7.682], [5.978, 0.838, 9.523], [6.539, 0.26, 5.759], [0.088, 8.867, 9.078], [5.784, 6.479, 8.741], [7.687, 3.846, 7.89], [4.573, 2.698, 8.002], [8.896, 6.8, 12.938], [4.788, 6.941, 9.973], [0.469, 8.68, 7.496], [9.09, 5.178, 6.251], [7.378, 7.353, 13.094], [5.279, 3.87, 8.916], [10.328, 0.231, 13.423], [10.352, 9.984, 6.72], [1.596, 4.925, 11.048], [0.804, 0.611, 14.777], [9.738, 0.863, 8.851], [2.967, 5.249, 12.001], [5.798, 6.813, 7.134], [8.977, 5.24, 10.281], [4.536, 1.378, 8.958], [9.944, 0.983, 7.25], [3.575, 8.362, 7.582], [9.458, 9.97, 11.049], [6.461, 5.6, 6.305], [1.685, 1.929, 17.901], [6.073, 9.755, 6.975], [7.848, 10.322, 12.948], [9.519, 5.755, 8.87], [6.605, 8.215, 6.824], [3.15, 3.108, 7.341], [6.627, 10.364, 8.391], [1.504, 2.949, 9.27], [10.481, 7.232, 6.979], [4.662, 1.29, 24.832], [6.566, 1.848, 16.63], [1.16, 8.011, 26.221], [1.157, 9.265, 24.638], [9.757, 10.451, 22.977], [6.409, 5.427, 25.121], [3.108, 8.002, 21.947], [1.162, 6.54, 24.834], [6.408, 4.052, 26.591], [8.156, 9.267, 24.639], [9.909, 5.428, 25.121], [4.662, 2.76, 26.223], [8.082, 2.402, 21.076], [9.887, 1.218, 21.304], [0.655, 3.323, 19.162], [9.933, 5.222, 22.982], [8.159, 6.543, 24.831], [0.583, 4.845, 20.68], [5.191, 10.064, 20.835], [1.163, 4.014, 24.641], [8.306, 7.731, 20.855], [2.904, 10.348, 22.96], [1.027, 3.883, 22.464], [1.274, 8.945, 22.322], [4.592, 9.169, 22.543], [2.911, 1.612, 26.649], [2.909, 4.053, 26.6], [9.966, 4.144, 17.86], [8.145, 3.806, 22.547], [9.905, 1.614, 26.649], [2.912, 6.864, 26.649], [6.467, 5.269, 22.981], [8.154, 5.182, 20.937], [6.802, 9.397, 19.317], [1.818, 7.159, 17.048], [6.409, 9.304, 26.597], [8.16, 1.295, 24.823], [4.66, 6.542, 24.83], [4.618, 2.364, 21.262], [9.907, 0.177, 25.122], [4.802, 3.987, 22.42], [6.408, 6.861, 26.648], [9.91, 6.863, 26.647], [4.666, 9.266, 24.636], [4.657, 4.015, 24.64], [2.909, 0.178, 25.121], [0.868, 7.56, 20.614], [1.24, 2.387, 21.13], [1.159, 1.29, 24.838], [6.562, 6.501, 21.168], [4.661, 8.011, 26.221], [9.878, 2.678, 22.798], [2.91, 9.304, 26.59], [8.16, 2.761, 26.217], [6.375, 1.307, 21.417], [6.438, 2.752, 22.908], [8.16, 4.019, 24.635], [6.414, 1.61, 26.646], [8.159, 8.012, 26.222], [9.908, 4.055, 26.593], [6.412, 0.175, 25.121], [2.891, 4.672, 22.832], [0.783, 10.185, 20.868], [9.876, 6.49, 21.332], [8.211, 9.072, 22.525], [5.468, 9.992, 17.738], [1.16, 2.763, 26.226], [4.292, 1.972, 17.945], [2.91, 5.425, 25.126], [9.905, 9.305, 26.594], [9.985, 7.91, 22.79], [5.083, 5.17, 20.796], [8.024, 10.316, 20.898], [6.466, 10.495, 23.028], [9.935, 1.717, 19.341], [3.01, 0.798, 20.099], [0.285, 8.793, 18.286], [9.117, 1.193, 17.034], [8.208, 9.137, 18.006], [0.885, 4.984, 15.829], [3.066, 6.428, 19.574], [1.422, 7.762, 11.034], [2.76, 8.28, 15.033], [6.743, 7.426, 16.215], [3.092, 3.523, 16.094], [2.3, 0.337, 14.261], [9.194, 2.728, 13.087], [2.618, 4.036, 18.672], [7.341, 3.979, 18.54], [5.961, 7.563, 19.513], [6.483, 5.205, 16.639], [0.414, 10.074, 15.963], [5.269, 3.776, 14.853], [9.207, 6.414, 11.35], [6.315, 7.962, 22.523], [3.174, 1.374, 12.106]]}, "structure_after_r2SCAN": {"cell_angstrom": [10.5, 10.5, 32.0], "elements": "O O O O O O O O O O Si O O Si O Si O Si Si Si O O Si O Si Si O O O O O O O O O Si Si Si Si O O O O Si Si Si Si O O O O O O Si O Si Si Si O Si Si O O O Si O O O O O O O O O Hf O O Hf O O O O Hf Hf O Hf Hf O O O O O O O Hf Hf Hf O O O Hf O O O O Hf O O O O O Hf Hf O O O O Hf O O O Hf Hf O O Hf Hf O O O Hf O Hf O O Hf Hf O Hf O Hf O O O O O O Ba Ba Ba O Ba Ba Ba Ba Ba O O Ba O Ba O O O Ba O O Ba", "tags": "111111010110011001101100110001111110100000001100101011010100010101000000212212122222111121121111122112211112221212222211212122112222211111212211111111111111111111111111", "positions_angstrom": [[5.499, 9.296, 13.127], [9.718, 8.22, 13.005], [1.419, 10.491, 10.494], [5.831, 1.538, 13.048], [9.758, 3.828, 10.54], [2.471, 6.401, 12.921], [4.453, 9.65, 7.112], [0.249, 1.918, 14.976], [8.537, 1.467, 6.664], [9.289, 5.63, 13.904], [5.786, 7.692, 12.828], [7.376, 3.233, 5.351], [0.946, 4.693, 7.353], [2.967, 2.54, 17.158], [5.894, 0.045, 10.915], [6.876, 3.673, 9.274], [5.668, 2.308, 6.876], [6.27, 0.123, 12.547], [0.88, 3.524, 10.681], [7.638, 4.477, 6.392], [7.426, 4.751, 10.337], [6.974, 2.128, 9.767], [7.037, 1.801, 6.136], [3.736, 7.984, 9.171], [5.676, 0.779, 17.37], [-0.021, 10.327, 9.886], [4.227, 7.091, 6.765], [0.634, 2.072, 6.944], [2.06, 8.692, 7.246], [6.536, 0.845, 18.791], [5.046, 6.887, 13.963], [5.547, 7.586, 11.199], [3.627, 3.912, 12.467], [0.924, 2.542, 11.902], [3.807, 5.847, 10.613], [10.15, 5.696, 7.376], [9.296, 9.748, 12.582], [1.544, 3.213, 7.682], [5.978, 0.838, 9.523], [6.539, 0.26, 5.759], [0.088, 8.867, 9.078], [5.784, 6.479, 8.741], [7.687, 3.846, 7.89], [4.573, 2.698, 8.002], [8.897, 6.785, 12.906], [4.769, 6.927, 9.954], [0.469, 8.68, 7.496], [9.09, 5.178, 6.251], [7.372, 7.314, 13.008], [5.279, 3.87, 8.916], [10.374, 0.186, 13.254], [10.352, 9.984, 6.72], [1.552, 4.963, 10.998], [0.852, 0.44, 14.633], [9.738, 0.863, 8.851], [2.955, 5.225, 11.928], [5.798, 6.813, 7.134], [8.989, 5.215, 10.275], [4.536, 1.378, 8.958], [9.944, 0.983, 7.25], [3.575, 8.362, 7.582], [9.348, 9.918, 10.98], [6.461, 5.6, 6.305], [1.75, 1.542, 17.587], [6.073, 9.755, 6.975], [7.834, 10.318, 12.958], [9.519, 5.755, 8.87], [6.605, 8.215, 6.824], [3.15, 3.108, 7.341], [6.627, 10.364, 8.391], [1.504, 2.949, 9.27], [10.481, 7.232, 6.979], [4.707, 0.908, 24.448], [6.552, 1.466, 16.224], [1.205, 7.629, 25.837], [1.202, 8.883, 24.254], [9.788, 10.078, 22.584], [6.454, 5.045, 24.737], [3.156, 7.615, 21.615], [1.207, 6.158, 24.45], [6.453, 3.67, 26.207], [8.201, 8.885, 24.254], [9.954, 5.046, 24.737], [4.706, 2.378, 25.839], [8.118, 2.029, 20.704], [9.939, 0.866, 20.942], [0.678, 2.97, 18.795], [9.98, 4.848, 22.604], [8.204, 6.161, 24.447], [0.625, 4.48, 20.31], [5.214, 9.695, 20.454], [1.208, 3.632, 24.257], [8.359, 7.361, 20.47], [2.946, 9.979, 22.57], [1.074, 3.515, 22.088], [1.311, 8.571, 21.974], [4.63, 8.798, 22.176], [2.956, 1.23, 26.265], [2.954, 3.671, 26.216], [9.985, 3.838, 17.549], [8.186, 3.436, 22.173], [9.95, 1.231, 26.264], [2.956, 6.482, 26.265], [6.514, 4.902, 22.589], [8.207, 4.812, 20.558], [6.768, 9.056, 18.962], [1.938, 6.995, 16.963], [6.454, 8.922, 26.213], [8.205, 0.913, 24.439], [4.705, 6.16, 24.446], [4.655, 1.995, 20.886], [9.952, -0.205, 24.738], [4.85, 3.618, 22.038], [6.453, 6.479, 26.264], [9.954, 6.481, 26.263], [4.711, 8.884, 24.252], [4.702, 3.633, 24.256], [2.954, -0.204, 24.737], [0.921, 7.201, 20.293], [1.284, 2.022, 20.754], [1.204, 0.908, 24.454], [6.614, 6.13, 20.777], [4.706, 7.629, 25.837], [9.921, 2.312, 22.423], [2.955, 8.922, 26.206], [8.204, 2.379, 25.833], [6.413, 0.943, 21.057], [6.479, 2.38, 22.534], [8.205, 3.637, 24.251], [6.459, 1.228, 26.262], [8.204, 7.63, 25.838], [9.953, 3.673, 26.209], [6.457, -0.207, 24.737], [2.941, 4.303, 22.436], [0.83, 9.818, 20.512], [9.921, 6.123, 20.974], [8.245, 8.699, 22.146], [5.368, 9.662, 17.359], [1.204, 2.381, 25.842], [4.332, 1.713, 17.596], [2.955, 5.043, 24.742], [9.95, 8.922, 26.21], [10.01, 7.534, 22.432], [5.17, 4.765, 20.392], [8.028, 9.936, 20.502], [6.508, 10.12, 22.643], [9.969, 1.332, 18.969], [3.053, 0.431, 19.733], [0.255, 8.578, 18.12], [9.024, 0.826, 16.736], [8.176, 8.832, 17.64], [1.051, 4.9, 15.687], [3.103, 6.081, 19.276], [1.426, 7.837, 11.19], [3.059, 8.369, 15.196], [6.949, 7.061, 15.994], [3.065, 3.166, 15.703], [2.35, 0.179, 14.113], [9.256, 2.738, 13.186], [2.567, 3.756, 18.21], [7.355, 3.576, 18.269], [5.994, 7.193, 19.116], [6.607, 4.824, 16.358], [0.448, 9.819, 15.728], [5.282, 3.574, 14.631], [9.246, 6.379, 11.34], [6.35, 7.592, 22.12], [3.165, 1.365, 12.05]]}, "run_times": ["melt and quench of 2 cells with the learned potential PET-MAD, 64 runs (168 atoms): 2,013 to 5,289 s each on 4 vCPUs (AMD EPYC, Intel Xeon).", "r²SCAN relaxation, 127 runs (168 atoms): 137 to 1,746 s each on 16 vCPUs (AMD EPYC, Intel Xeon).", "HSE06 single point, 4 runs (168 atoms): 495 to 1,125 s each on 16 vCPUs (AMD EPYC, Intel Xeon).", "r²SCAN relaxation (168 atoms): 643 s on 16 vCPUs (AMD EPYC)."]}